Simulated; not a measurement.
{"material": "amorphous Al₀.₆B₀.₄O₁.₅ on GaN", "family": "amorphous insulators on GaN and silicon carbide", "design": {"channel": "GaN", "host": "Al", "guest": "B", "share": 0.4, "nitrogen": 0}, "what": "band alignment of amorphous Al₀.₆B₀.₄O₁.₅ on GaN(0001)", "method": "The line-up is the mean of 10 stacks in r²SCAN, and the insulator's edges are the median of 6 vibrating cells in dielectric-dependent PBE0. All were quenched with the learned potential PET-MAD. The channel's edges are HSE06's, with spin–orbit coupling. The code is our DFT code, but for the channel's lattice and spin–orbit shift and the permittivity, which are VASP's. The interfaces are abrupt, with no interlayer. A stack has a gap if r²SCAN gives it over 0.3 eV at its one k-point. The others are averaged in, and the barriers are unsound if they are the majority. The optical permittivity is from r²SCAN in VASP.", "check_against_measurements": {"summary": "Barriers for holes were compared with 18 photoemission values from three groups, mostly of simple oxides on GaN. A change of insulator within one group's values was 0.63 eV off, against 1.03 eV for predicting no change, but among the metal oxides alone it was hardly better than predicting no change. Barriers for electrons failed the same check (1.6 eV off, no better than no change), and oxynitrides, the interface's own dipole and the other properties are unchecked.", "properties": {"barrier for holes": {"bar": "missed, with an error in a change of 0.63 eV, where 0.5 was allowed and predicting no change gives 1.03", "least_change_taken_as_resolved": "0.65 eV"}}, "failed": {"barrier for electrons": "an error in a change of 1.63 eV, against a bar of 0.50 and 1.60 for predicting no change"}}, "known_limit": "Against 12 measured cases on GaN and SiC, ten of this method's conduction edges were within about 0.8 eV, as often high as low. MgO's was about 3 eV too low, and that of an oxide of Al and Ti 1.5 eV too high. So a change in the barrier for electrons between insulators was no better than predicting none.", "caveats": ["By our own rule, a cell is partly crystallised if its cations' strongest Bragg peak is over half a perfect crystal's. Glassy ones have 0.15 to 0.4 of it, and some lie between.", "The hybrid's gaps of these glasses can miss those of real films by about 2 eV either way. Silica's is 9.9 eV against a measured 8.9 (Afanas'ev and Stesmans, 2000), and MgO's barriers on GaN are 2.3 eV for holes and 0.1 for electrons, against a measured 1.2 and 2.8 (Supardan and colleagues, 2019)."], "against_photoemission": "This very pair wasn't compared. In the check's Al₂O₃ on GaN, the insulator's conduction edge over the channel's valence edge is 0.13 eV above the median of 3 series of measurements (whose values span 0.8 eV), and the barrier for holes is within 0.1 eV of the median of 2 series of measurements (whose values span 0.8 eV). In the check's Al₀.₆₄Ti₀.₃₆O₁.₆₈ on GaN, the insulator's conduction edge over the channel's valence edge is 1.55 eV above one group's measured value, and the barrier for holes is 0.66 eV above one group's measured value. This design may miss by another amount.", "percent_of_stacks_with_a_gap": 100.0, "channel_gap_ev": 3.154, "values": {"electron_barrier_ev": 3.432, "hole_barrier_ev": 1.738, "insulator_gap_ev": 8.324, "density_g_cm3": 2.361, "optical_permittivity": 2.344}, "standard_errors_of_sampling": {"electron_barrier_ev": 0.12, "hole_barrier_ev": 0.119, "insulator_gap_ev": 0.088, "density_g_cm3": 0.045, "optical_permittivity": 0.026}, "partly_crystallised_but_counted_with_the_rest": {"stacks": "0 of 10", "cells_of_the_glass": "0 of 6"}, "definitions": "The barrier for holes is the channel's valence edge less the insulator's, and that for electrons is the insulator's conduction edge less the channel's. By our own rule, the glass's valence edge passes over one filled level for every 20 anions, which in oxides usually puts it 0.2 to 0.7 eV under the highest, and with nitrogen can put it further. Its conduction edge passes over up to as many empty levels that are spread over fewer than ten atoms.", "run_times": ["r²SCAN and HSE06 on the channel's crystal in our DFT code (4 atoms): 11 s on 16 vCPUs (Intel Xeon).", "melt, quench and vibrations of the glass with PET-MAD, 6 runs (125 atoms): 1,230 to 2,895 s each on 4 vCPUs (AMD EPYC, Intel Xeon).", "r²SCAN relaxation of the glass in our DFT code, 6 runs (125 atoms): 151 to 278 s each on 16 vCPUs (AMD EPYC).", "levels of the glass in our DFT code, once with HSE06 and twice with dielectric-dependent PBE0, 6 runs (125 atoms): 172 to 465 s each on 16 vCPUs (AMD EPYC, Intel Xeon).", "melt and quench of the insulator on the channel with PET-MAD, 10 runs (307 atoms): 776 to 2,250 s each on 16 vCPUs (AMD EPYC, Intel Xeon).", "r²SCAN relaxation of the stack in our DFT code, 10 runs (397 atoms): 310 to 923 s each on 16 vCPUs (AMD EPYC)."]}